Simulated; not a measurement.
{"formula": "Cd4ZnSe5", "space_group": "R3m", "property": "doping limits", "method": {"name": "r²SCAN+rVV10 supercells of the charged native defects, at one k-point, corrected for their size, and set against HSE06's band edges", "program": "VASP 6.6.1, with our DFT code for the band edges and the permittivity, and pydefect 0.10.1 for the correction", "known_error": "Where two crystals' limits differed by 0.75 eV or more, the one with the lower value had reached the higher measured carrier density in 26 of 26 p-type pairs, mostly against three oxides, and 36 of 47 n-type ones, and in wide gaps the limits can be too hopeful by 0.7 eV or more."}, "notes": ["A limit is the Fermi level at which the first of these native defects costs nothing, and says nothing of whether a dopant dissolves or is shallow."], "caution": "Some of these results are doubtful; see the notes after them.", "structure": {"cell": {"a": 4.24, "c": 52.336}, "sites": [["Cd", "3a", 0, 0, 0], ["Cd", "3a", 0, 0, 0.1965], ["Cd", "3a", 0, 0, 0.4018], ["Cd", "3a", 0, 0, 0.5983], ["Zn", "3a", 0, 0, 0.7986], ["Se", "3a", 0, 0, 0.0503], ["Se", "3a", 0, 0, 0.2468], ["Se", "3a", 0, 0, 0.4523], ["Se", "3a", 0, 0, 0.6485], ["Se", "3a", 0, 0, 0.8452]], "relaxed_in": "r²SCAN+rVV10", "starting_structure": "a calculated one from the Alexandria database"}, "values": {"host_band_gap_eV": 1.57, "p_type_limit_above_valence_band_eV": -0.26, "n_type_limit_below_conduction_band_eV": -0.66, "growth_for_these_limits": "the best for each doping"}, "ground_state": {"method": "r²SCAN+rVV10", "program": "our DFT code", "energy_above_hull_meV_per_atom": 18, "magnetic_order": "none"}, "notes_on_the_results": {"notes": ["The limits are from vacancies of Cd, Zn and Se; interstitial Cd, Zn and Se; the antisites Se on Cd, Se on Zn, Cd on Se and Zn on Se. Of the sites of Cd and Se, only three each were calculated. Net charges are in brackets, with any spin. With its electrons paired, each is taken at its usual charges, or, if it has none, at growing charges of both signs, up to one that is too great for it, and beyond 4 only as far as its ions' full charges lead. Unpaired electrons are tried where one of those states has a level for them. A listed state needn't be the defect's stable one anywhere in the gap, and at a high charge may include carriers that the host traps beside it. The supercell has 70 atoms, and its images lie 11.2 Å apart. There, at one mean-value k-point, away from Γ, VASP relaxed 91 defect structures with PBEsol, and then, with r²SCAN+rVV10, each defect's best at each charge that it held. A relaxation stops, often at its first step in the second functional, once it is predicted to gain under 4 meV more in the first or 8 meV in the second, and that gain is counted. One that runs out of steps may have up to 50 meV left. The size correction (after Kumagai and Oba) uses a static permittivity of 9.7 to 10.1 by axis.", "Aligned by the mean electrostatic potential, HSE06's valence-band top lies 0.27 eV below r²SCAN+rVV10's, and its conduction-band bottom 0.26 eV above r²SCAN+rVV10's, whose gap is 1.04 eV with the supercell's settings. The chemical potentials are bounded by the crystal's competing phases, calculated in our DFT code with r²SCAN+rVV10 at 0 K. Any lower form of its own formula is ignored. These energies put the crystal 18 meV per atom above its competing phases of other formulas, which is within the functional's error, so it is taken as level with them, which narrows the chemical potentials' range or fixes them.", "p-type limit: −0.26 eV, counted from the valence-band top into the gap, and so inside the band. Only with the Fermi level there would interstitial Zn (2+) cost nothing. By HSE06's edges that is too near the edge to tell whether p-type doping is hindered. This is with chemical potentials, counted from the elements at 0 K, of −1.45 eV for Cd, −1.66 eV for Zn and 0.00 eV for Se, in equilibrium with elemental Se, solid CdSe from the Materials Project and solid ZnSe from the Materials Project.", "In that growth, with the Fermi level at the valence-band top, the formation energies, in the order in which the donors would pin it, are 0.52 eV for interstitial Zn (2+), 0.75 eV for Se on Zn (2+), 0.78 eV for interstitial Cd (2+), 0.91 eV for Se on Cd (2+), 1.04 eV for the Se vacancy (2+), 0.68 eV for Se on Zn (+, spin 1/2), 3.01 eV for Cd on Se (4+), 3.22 eV for Zn on Se (4+), 2.90 eV for Cd on Se (3+, spin 1/2), 1.04 eV for Se on Cd (+, spin 1/2), 3.55 eV for Zn on Se (3+, spin 1/2), 2.57 eV for Cd on Se (2+), 3.40 eV for Zn on Se (2+), 2.30 eV for interstitial Cd (+, spin 1/2), 2.53 eV for the Se vacancy (+, spin 1/2), 2.76 eV for interstitial Zn (+, spin 1/2), 3.80 eV for Cd on Se (+, spin 1/2) and 4.36 eV for Zn on Se (+, spin 1/2). Where a defect costs more at a greater charge, by these energies it never takes that charge with the Fermi level in the gap. Interstitial Zn (2+) has 4 Se at 2.48 Å.", "n-type limit: −0.66 eV, counted from the conduction-band bottom into the gap, and so inside the band. Only with the Fermi level there would the Zn vacancy (2−) cost nothing. This is with chemical potentials, counted from the elements at 0 K, of 0.00 eV for Cd, −0.20 eV for Zn and −1.45 eV for Se, in equilibrium with elemental Cd, solid CdSe from the Materials Project and solid ZnSe from the Materials Project.", "In that growth, with the Fermi level at the conduction-band bottom, the formation energies, in the order in which the acceptors would pin it, are 1.32 eV for the Zn vacancy (2−), 1.48 eV for the Cd vacancy (2−), 1.89 eV for the Se vacancy (2−), 1.47 eV for the Se vacancy (−, spin 1/2), 3.14 eV for Cd on Se (2−), 3.23 eV for Zn on Se (2−), 3.24 eV for interstitial Se (2−), 6.51 eV for Zn on Se (4−), 7.29 eV for Cd on Se (4−), 5.68 eV for Cd on Se (3−, spin 1/2), 2.27 eV for the Cd vacancy (−, spin 1/2), 2.45 eV for the Zn vacancy (−, spin 1/2), 2.60 eV for Cd on Se (−, spin 1/2), 2.66 eV for Zn on Se (−, spin 1/2) and 3.25 eV for interstitial Se (−, spin 1/2). Where a defect costs more at a greater charge, by these energies it never takes that charge with the Fermi level in the gap. Around the Zn vacancy (2−), its 4 nearest Se (at first 2.44 to 2.54 Å away) move by up to 0.1 Å outwards and 0.3 Å inwards.", "Se on Cd (4+), Se on Cd (3+), Se on Zn (4+) and Se on Zn (3+) are left out, since each doesn't hold that charge here, and takes electrons from the valence band or from distant atoms. Zn on Se (3−) is left out, since it doesn't hold that charge here, and gives electrons to the conduction band or to distant atoms. Whether a defect holds a charge was tested only in PBEsol or r²SCAN, so a state that is left out might be held with the Fermi level between r²SCAN's band edge and HSE06's. Both limits lie beyond r²SCAN's own band edges, so such a state could pin the Fermi level sooner. A hole or an electron in a wide orbital that is made of a band's own states is taken to move with that band's edge from r²SCAN to HSE06. The formation energies above include that change, which is 0.26 eV for interstitial Zn (+, spin 1/2), 0.27 eV for the Zn vacancy (−, spin 1/2), 1.02 eV for Cd on Se (4−), 0.77 eV for Cd on Se (3−, spin 1/2) and 0.51 eV for Zn on Se (4−).", "The remaining notes are on the crystal's structure and ground state.", "At its size, the gap in r²SCAN+rVV10 is typically 20 to 40% too narrow, by our tests, and can be under half the real one."]}, "run_times": {"this_property": ["Our DFT code, r²SCAN single point, 2 runs (10 atoms): 15 s (49 k-points) and 31 s (169 k-points) on 4 vCPUs (AMD EPYC).", "Our DFT code, r²SCAN single point with band energies, 2 runs (10 atoms, 49 k-points): 15 s (bands at 3 k-points) and 25 s (bands at 28 k-points) on 4 vCPUs (AMD EPYC).", "Our DFT code, HSE06 single point (10 atoms, 64 k-points): 83 s on 16 vCPUs (Intel Xeon).", "Our DFT code, r²SCAN single point with band energies (10 atoms, 100 k-points, bands at 4 k-points): 15 s on 4 vCPUs (Intel Xeon 6975P-C).", "Our DFT code, r²SCAN DFPT Γ-point phonons, permittivity and Born charges with their ground state (10 atoms, 100 k-points, 200-point k-mesh for the density and further k-points of its own for the field's response): 6.9 min on 4 vCPUs (Intel Xeon Platinum 8488C).", "pydefect, finite-size charge corrections, 124 runs: 2 to 4 s each on 4 vCPUs (AMD EPYC), summing to 5.2 min.", "Its runs, timed or not, include those on the perfect crystal, and any on an element, but not those behind its hull of competing phases."]}}